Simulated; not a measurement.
{"formula": "Na3Mn2Se4", "space_group": "C2/c", "property": "orbital make-up of the electronic states", "method": {"name": "r²SCAN+rVV10, with Löwdin's projections of the states", "program": "our DFT code", "known_error": "In our tests on 61 crystals, our DFT code and VASP agreed within 0.05 eV on a centre and 1 point on a share nine times in ten, but another choice of orbitals often changes a share by 10 to 60% of itself, and typically moves a centre by 0.1 eV, or by 0.3 for an early metal's d and 0.7 for a metal's p."}, "notes": ["Our DFT code projects the states on free atoms' orbitals, made orthogonal by Löwdin's method, and our own script averages over energy, so counts and shares are approximate.", "A shell's centre is the mean energy of the middle 80% of its filled states, over all its element's atoms, and its marks are the means around their 10% and 90% points. Its count includes its share of the bonds, so a formally empty shell has one too.", "Energies are from the valence-band top, and states are counted down to −12 eV, or −17 for Se 4p. A shell may have gaps between its marks, so its centre is a mean and needn't be a level. Weight in a distant band can pull a mark far out, and the centre too.", "The shares of the highest filled and the lowest empty state are means over any states that are degenerate with them. Those within 0.3 eV can differ, since a flatter band nearby can outweigh that state.", "The rest of the states lies in shells that aren't named, such as most elements' outer s, or in no orbital, as between the atoms. Most metals' empty p shells aren't projected on, so their neighbours' counts and shares take in part of that weight.", "These states are calculated without spin–orbit coupling, which would split Se 4p.", "The remaining notes are on the crystal's structure and ground state.", "Without a U, the gap in r²SCAN+rVV10 of a compound with moments on an open d shell can be several times too narrow.", "r²SCAN+rVV10 can choose the wrong magnetic order, or give one to a crystal that really has none."], "caution": "The crystal's structure or ground state is in some doubt; see the notes after the results.", "structure": {"cell": {"a": 13.105, "b": 10.182, "c": 6.345, "beta": 92.75}, "sites": [["Na", "4e", 0, 0.104, 0.25], ["Na", "8f", 0.1171, 0.3714, 0.975], ["Mn", "8f", 0.206, 0.1284, 0.5815], ["Se", "8f", 0.1121, 0.332, 0.486], ["Se", "8f", 0.155, 0.0874, 0.9405]], "relaxed_in": "r²SCAN+rVV10", "starting_structure": "a calculated one from the Alexandria database"}, "values": {"filled_shells": {"Mn 3d": {"electrons_per_atom": 5.4, "centre_eV": -2.6, "lower_mark_eV": -3.7, "upper_mark_eV": -0.7}, "Se 4p": {"electrons_per_atom": 5.0, "centre_eV": -2.16, "lower_mark_eV": -3.8, "upper_mark_eV": -0.6}}, "shares_within_0.3_eV_of_the_valence_band_top_percent": {"Se 4p": 66, "Mn 3d": 30, "the rest": 4}, "shares_within_0.3_eV_of_the_conduction_band_bottom_percent": {"Se 4p": 66, "Mn 3d": 29, "the rest": 5}, "shares_of_the_highest_filled_state_percent": {"Se 4p": 68, "Mn 3d": 29, "the rest": 3}, "shares_of_the_lowest_empty_state_percent": {"Se 4p": 65, "Mn 3d": 29, "the rest": 6}}, "ground_state": {"method": "r²SCAN+rVV10", "program": "our DFT code", "energy_above_hull_meV_per_atom": 20, "magnetic_order": "antiferromagnetic"}, "notes_on_the_results": {"notes": ["The remaining notes are on the crystal's structure and ground state.", "In its magnetic order, a distortion shifts atoms by up to 0.02 Å, which is averaged out in the structure that is given."]}, "run_times": {"this_property": ["Our DFT code, r²SCAN+rVV10 single point with density of states (36 atoms, 48 k-points, 245-point k-mesh for the density of states, spin-polarised): 15 min on 16 vCPUs (Intel Xeon)."]}}